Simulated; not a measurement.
{"formula": "HfZrO4", "space_group": "P-1", "property": "a dopant's or impurity's charge states, levels and formation energy", "of": {"defect": "Re on Zr's site"}, "series": ["Guests on Zr's site in HfZrO4 (P-1)", "Re on Zr's site in different crystals"], "results": {"r²SCAN": {"method": {"name": "r²SCAN supercell at one k-point, searched from several starting structures in PBEsol, corrected for its size, and set against HSE06's band edges, with the energies of the states that are stable or nearly so from a larger supercell of 144 atoms", "program": "VASP 6.6.1 for the supercells and the alignment of the band edges, and our DFT code for the host's permittivities, gap in HSE06 and competing phases, with our own scripts for the search, the relaxations and the size correction", "known_error": "As it's run here, against 33 measured levels of 4d and 5d metals on a site (21 in Si or Ge), this method was 0.18 eV off on average, or 14% of the gap (35% at worst), and mostly too high, where guessing mid-gap is 26% off. Any that it didn't find in the gap (5) count as at its edge. That passed our mark. The tests of the method as it's run here weren't blind: the calculation, and our rules for which values count, were refined after results on those cases had been seen, though nothing was fitted to them. Formation energies were checked only for 8 interstitial 3d metals in Si, and were 0.43 eV (16%) from measured ones on average, and mostly too low.", "formation_energies": "They are VASP's, all lowered by 0.39 eV, which is our DFT code's difference from it on single points at a charge of +1, each with its own elements. That is because VASP's PAW files here are lighter. At a charge of −5 the shifted energy still lies about 0.35 eV below our DFT code's. The codes' difference can change with the guest's valence and bonds, so at another charge most of that shift may not apply."}, "values": {"host_band_gap_in_HSE06_eV": 5.38, "stable_charges": [3, 2, 1, 0, -1, -2, -3, -4, -5], "transition_levels": [{"charges": "+3/+2", "above_valence_band_eV": 1.36, "below_conduction_band_eV": 4.01}, {"charges": "+2/+1", "above_valence_band_eV": 1.9, "below_conduction_band_eV": 3.48}, {"charges": "+1/0", "above_valence_band_eV": 3.0, "below_conduction_band_eV": 2.38}, {"charges": "0/-1", "above_valence_band_eV": 4.53, "below_conduction_band_eV": 0.85}, {"charges": "-1/-2", "above_valence_band_eV": 4.65, "below_conduction_band_eV": 0.73}, {"charges": "-2/-3", "above_valence_band_eV": 4.68, "below_conduction_band_eV": 0.7}, {"charges": "-3/-4", "above_valence_band_eV": 4.77, "below_conduction_band_eV": 0.61}, {"charges": "-4/-5", "above_valence_band_eV": 4.83, "below_conduction_band_eV": 0.55}], "formation_energy_with_fermi_level_at_valence_band_top_eV": {"+3": -4.86, "+2": -3.5, "+1": -1.6, "0": 1.4, "-1": 5.93, "-2": 10.57, "-3": 15.25, "-4": 20.02, "-5": 24.85}, "formation_energy_with_fermi_level_in_mid_gap_eV": 1.09, "growth_for_these_energies": {"favours_the_defect": "most", "chemical_potentials_from_elements_at_0_K_eV": {"Re": 0.0, "Zr": -6.31}, "in_equilibrium_with": ["solid ReO₂ from the Materials Project", "solid ZrO₂ from the Materials Project"]}, "unpaired_electrons": {"+3": 0, "+2": 1, "+1": 2, "0": 3, "-1": 2, "-2": 1, "-3": 0, "-4": 1, "-5": 0}, "capture_of_a_carrier": {"charge_before": 0, "captures": "hole", "zero_phonon_line_eV": 2.99, "relaxation_energy_eV": 1.32, "mean_phonon_energy_meV": 51, "huang_rhys_factor": 25.6, "classical_barrier_to_nonradiative_capture_eV": 0.54, "emission_peak_if_radiative_eV": 1.68, "emission_width_at_300_K_eV": 0.7}}, "bader_charges": {"method": "Bader's partition of r²SCAN's density in our DFT code, on VASP's structures and spins, in units of e. They are usually much smaller than formal charges.", "by_the_cell's_charge": {"+3": {"guest": 3.07, "atom_that_it_replaces": 2.69, "nearest_neighbours": [{"element": "O", "count": 7, "mean_charge": -1.16, "in_the_perfect_crystal": -1.36}]}, "+2": {"guest": 2.83, "atom_that_it_replaces": 2.69, "nearest_neighbours": [{"element": "O", "count": 7, "mean_charge": -1.21, "in_the_perfect_crystal": -1.36}]}, "+1": {"guest": 2.58, "atom_that_it_replaces": 2.69, "nearest_neighbours": [{"element": "O", "count": 7, "mean_charge": -1.26, "in_the_perfect_crystal": -1.36}]}, "0": {"guest": 2.28, "atom_that_it_replaces": 2.69, "nearest_neighbours": [{"element": "O", "count": 6, "mean_charge": -1.3, "in_the_perfect_crystal": -1.35}]}, "−1": {"guest": 1.9, "atom_that_it_replaces": 2.69, "nearest_neighbours": [{"element": "O", "count": 6, "mean_charge": -1.31, "in_the_perfect_crystal": -1.35}]}, "−2": {"guest": 1.56, "atom_that_it_replaces": 2.69, "nearest_neighbours": [{"element": "O", "count": 6, "mean_charge": -1.31, "in_the_perfect_crystal": -1.35}]}, "−3": {"guest": 1.09, "atom_that_it_replaces": 2.69, "nearest_neighbours": [{"element": "O", "count": 5, "mean_charge": -1.3, "in_the_perfect_crystal": -1.35}]}, "−4": {"guest": 0.69, "atom_that_it_replaces": 2.69, "nearest_neighbours": [{"element": "O", "count": 4, "mean_charge": -1.32, "in_the_perfect_crystal": -1.35}]}, "−5": {"guest": 0.4, "atom_that_it_replaces": 2.69, "nearest_neighbours": [{"element": "O", "count": 4, "mean_charge": -1.33, "in_the_perfect_crystal": -1.35}]}}}, "second_code": {"method": "Our DFT code repeated the stable states in r²SCAN as single points on VASP's structures and spins, with its own PAW files and its own energies of the elements. It then searched each for a lower electronic state, with the spin free and the atoms held. The structures, the band edges, any change in a larger supercell and any hydrogen-like estimate are taken from the first calculation, so those aren't checked.", "levels_above_valence_band": {"(+3/+2)": {"VASP_eV": 1.36, "dft_eV": 1.53, "difference_as_percent_of_the_gap": 3.1}, "(+2/+1)": {"VASP_eV": 1.9, "dft_eV": 2.06, "difference_as_percent_of_the_gap": 2.9}, "(+1/0)": {"VASP_eV": 3.0, "dft_eV": 3.12, "difference_as_percent_of_the_gap": 2.3}, "(0/−1)": {"VASP_eV": 4.53, "dft_eV": 4.66, "difference_as_percent_of_the_gap": 2.4}, "(−1/−2)": {"VASP_eV": 4.65, "dft_eV": 4.73, "difference_as_percent_of_the_gap": 1.5}, "(−2/−3)": {"VASP_eV": 4.68, "dft_eV": 4.69, "difference_as_percent_of_the_gap": 0.3}, "(−3/−4)": {"VASP_eV": 4.77, "dft_eV": 4.72, "difference_as_percent_of_the_gap": -1.0}, "(−4/−5)": {"VASP_eV": 4.83, "dft_eV": 4.89, "difference_as_percent_of_the_gap": 1.1}}, "formation_energy_from_the_elements_in_mid_gap": {"VASP_eV": 7.79, "dft_eV": 7.4, "difference_as_percent": -5.0}, "search_by_charge": {"+3": "It found no state more than 0.05 eV lower.", "+2": "It found no state more than 0.05 eV lower.", "+1": "It found no state more than 0.05 eV lower.", "0": "It found no state more than 0.05 eV lower.", "−1": "It found no state more than 0.05 eV lower.", "−2": "It found no state more than 0.05 eV lower.", "−3": "It found no state more than 0.05 eV lower.", "−4": "It found no state more than 0.05 eV lower.", "−5": "It found no state more than 0.05 eV lower."}}, "g0w0": {"method": "Our DFT code ran G₀W₀ from r²SCAN, without spin–orbit coupling, on the host's own cell, with a k-mesh of 3×3×3, and on the defect's closed shells, with the supercell's 72 sites and one k-point. A closed shell's quasiparticle gives the level with the atoms held, and our own code corrects that for the cell's size, taking its charge as a point. VASP's energy of the relaxation that follows is added where an electron leaves, and subtracted where one arrives. A level that takes several electrons at once is the mean of its steps. These levels weren't converged in the cell's size or checked against measurements, and a d or f level can depend strongly on the functional from which G₀W₀ starts.", "host's_gap_eV": 5.74, "levels": {"(+3/+2)": {"r²SCAN's_level_as_percent_of_HSE06's_gap": 25, "G₀W₀'s_level_above_its_valence_band_eV": 1.32, "as_percent_of_its_gap": 23, "steps": [{"from_charge": 3, "to_charge": 2, "G₀W₀'s_level_with_the_atoms_held_eV": 2.15, "r²SCAN's_relaxation_energy_eV": 0.76, "change_in_a_larger_supercell_eV": -0.07}]}, "(−2/−3)": {"r²SCAN's_level_as_percent_of_HSE06's_gap": 87, "G₀W₀'s_level_above_its_valence_band_eV": 4.85, "as_percent_of_its_gap": 85, "steps": [{"from_charge": -3, "to_charge": -2, "G₀W₀'s_level_with_the_atoms_held_eV": 3.85, "r²SCAN's_relaxation_energy_eV": 0.92, "change_in_a_larger_supercell_eV": 0.08}]}, "(−4/−5)": {"r²SCAN's_level_as_percent_of_HSE06's_gap": 90, "G₀W₀'s_level_above_its_valence_band_eV": 5.0, "as_percent_of_its_gap": 87, "steps": [{"from_charge": -5, "to_charge": -4, "G₀W₀'s_level_with_the_atoms_held_eV": 4.3, "r²SCAN's_relaxation_energy_eV": 0.7}]}}}}, "HSE06": {"method": {"name": "HSE06 supercell at one k-point, with the atoms relaxed from where r²SCAN left them after a search in PBEsol, and corrected for its size, with r²SCAN's changes of energy in a larger supercell of 144 atoms", "program": "Our DFT code, after the semilocal runs in VASP 6.6.1, with our own scripts for the search, the relaxations and the size correction", "known_error": "As it's run here, against 33 measured levels of 4d and 5d metals on a site (21 in Si or Ge), this method was 0.12 eV off on average, or 10% of the gap (32% at worst), and mostly too high, where guessing mid-gap is 26% off. Any that it didn't find in the gap (6) count as at its edge. That passed our mark. The tests of the method as it's run here weren't blind: the calculation, and our rules for which values count, were refined after results on those cases had been seen, though nothing was fitted to them."}, "values": {"host_band_gap_eV": 5.45, "stable_charges": [3, 2, 1, 0, -1, -2, -4, -5], "further_charges_may_be_stable": true, "transition_levels": [{"charges": "+3/+2", "above_valence_band_eV": 1.32, "below_conduction_band_eV": 4.13}, {"charges": "+2/+1", "above_valence_band_eV": 1.92, "below_conduction_band_eV": 3.53}, {"charges": "+1/0", "above_valence_band_eV": 2.97, "below_conduction_band_eV": 2.47}, {"charges": "0/-1", "above_valence_band_eV": 4.75, "below_conduction_band_eV": 0.7}, {"charges": "-1/-2", "above_valence_band_eV": 4.87, "below_conduction_band_eV": 0.58}, {"charges": "-2/-4", "above_valence_band_eV": 4.91, "below_conduction_band_eV": 0.54}, {"charges": "-4/-5", "above_valence_band_eV": 5.05, "below_conduction_band_eV": 0.4}], "capture_of_a_carrier": {"charge_before": 0, "captures": "hole", "zero_phonon_line_eV": 2.97, "relaxation_energy_eV": 1.41, "mean_phonon_energy_meV": 57, "huang_rhys_factor": 24.7, "classical_barrier_to_nonradiative_capture_eV": 0.44, "emission_peak_if_radiative_eV": 1.57, "emission_width_at_300_K_eV": 0.74}}}, "DD-RSH-CAM": {"method": {"name": "DD-RSH-CAM supercell at one k-point, with the atoms relaxed from where r²SCAN left them after a search in PBEsol, and corrected for its size, with r²SCAN's changes of energy in a larger supercell of 144 atoms", "program": "Our DFT code, after the semilocal runs in VASP 6.6.1, with our own scripts for the search, the relaxations and the size correction", "known_error": "As it's run here, against 31 measured levels of 4d and 5d metals on a site (21 in Si or Ge), this method was 0.17 eV off on average, or 13% of the gap (32% at worst), and mostly too high, where guessing mid-gap is 25% off. Any that it didn't find in the gap (6) count as at its edge. That passed our mark. It gave no value for 2 more. The tests of the method as it's run here weren't blind: the calculation, and our rules for which values count, were refined after results on those cases had been seen, though nothing was fitted to them."}, "values": {"host_band_gap_eV": 6.53, "stable_charges": [3, 2, 1, 0, -1, -2, -4, -5], "further_charges_may_be_stable": true, "transition_levels": [{"charges": "+3/+2", "above_valence_band_eV": 1.76, "below_conduction_band_eV": 4.77}, {"charges": "+2/+1", "above_valence_band_eV": 2.32, "below_conduction_band_eV": 4.2}, {"charges": "+1/0", "above_valence_band_eV": 3.36, "below_conduction_band_eV": 3.17}, {"charges": "0/-1", "above_valence_band_eV": 5.52, "below_conduction_band_eV": 1.01}, {"charges": "-1/-2", "above_valence_band_eV": 5.67, "below_conduction_band_eV": 0.85}, {"charges": "-2/-4", "above_valence_band_eV": 5.75, "below_conduction_band_eV": 0.77}, {"charges": "-4/-5", "above_valence_band_eV": 5.81, "below_conduction_band_eV": 0.72}], "capture_of_a_carrier": {"charge_before": 0, "captures": "hole", "zero_phonon_line_eV": 3.36, "relaxation_energy_eV": 1.46, "mean_phonon_energy_meV": 61, "huang_rhys_factor": 24.1, "classical_barrier_to_nonradiative_capture_eV": 0.62, "emission_peak_if_radiative_eV": 1.9, "emission_width_at_300_K_eV": 0.77}}}}, "agreement": "The functionals r²SCAN, HSE06 and DD-RSH-CAM agree that this defect can turn positive (a donor level) or negative (an acceptor level), but not on its charges: in r²SCAN it is stable at a charge of +3, +2, +1, 0, −1, −2, −3, −4 and −5; in HSE06 and DD-RSH-CAM at +3, +2, +1, 0, −1, −2, −4 and −5. A level counts here however deep it is, and needn't dope the crystal. Further charges may be stable in HSE06 and DD-RSH-CAM. Of the levels that can be compared, (+1/0) differs most: r²SCAN, HSE06 and DD-RSH-CAM put it 56%, 54% and 51% of the way up their gaps, and differ by 5% of the gap. These results aren't independent: the hybrids start from r²SCAN's structures and spins, or from each other's, and try no other charge, and r²SCAN takes HSE06's band edges.", "formation_energy_from_the_elements_in_mid_gap": {"about": "The guest comes from its element at 0 K, and any atom that it replaces returns to its own, so no compound limits their chemical potentials. The Fermi level is in the middle of HSE06's gap, and each method has its own lowest charge there. The elements have r²SCAN's structures and magnetic orders in each method, but for weak moments and moves worth under 0.05 eV, and any change that r²SCAN found in a larger supercell is added in each. Unless it's noted otherwise, the r²SCAN and rev-vdW-DF2 values are VASP's, shifted by our DFT code's difference from it on single points in r²SCAN. The HSE06 value comes from the same code and supercells as its levels, with no dispersion forces. The rev-vdW-DF2 value comes from single points in VASP on r²SCAN's structures and spins, at each charge within 0.5 eV of the lowest in r²SCAN. HSE06's and rev-vdW-DF2's formation energies haven't been checked against measurements. HSE06's value rests on elemental Re and Zr, and a hybrid is poorly suited to a metal with partly filled d bands. The shift of VASP's values is 0.39 eV downwards.", "r²SCAN": {"program": "VASP, shifted towards our DFT code", "charge": 1, "energy_eV": 7.4}, "HSE06": {"program": "our DFT code", "charge": 1, "energy_eV": 7.4, "by_charge_with_fermi_level_at_valence_band_top_eV": {"+3": 1.44, "+2": 2.76, "+1": 4.68, "0": 7.65, "−1": 12.4, "−2": 17.27, "−4": 27.08, "−5": 32.13}}, "rev-vdW-DF2": {"program": "VASP, shifted towards our DFT code", "charge": 1, "energy_eV": 7.33}, "agreement": {"on_the_sign": "they agree", "spread_eV": 0.07, "spread_as_percent_of_the_mean_size": 1}}, "explaining_quantities": {"about": "These are for the first supercell, and the charges that came out stable, except those whose energy is only an estimate. Each functional relaxes from the last one's structure, and stops once it's predicted to gain under 8 meV more (16 in r²SCAN, after its first step), so distances may be a few hundredths of an Å off its own minimum, or still the last one's. One k-point can split bonds that should be equal, by as much as 6% for a soft centre in a narrow gap, and so a splitting of that size doesn't show a real distortion. A guest's move off its site may be false too. Orbitals are Kohn–Sham ones at the supercell's one k-point, which misses the band edges, and count from that functional's own valence-band top with no correction for the cell's charge, so they aren't transition levels. The nearest atoms needn't all be bonded.", "host_band_edges_on_r²SCAN's_structure_with_the_mean_potentials_aligned": {"r²SCAN": {"valence_band_top_eV": 0.0, "conduction_band_bottom_eV": 4.29}, "HSE06": {"valence_band_top_eV": -0.7, "conduction_band_bottom_eV": 4.68}}, "host_static_permittivity_in_r²SCAN_principal_values": [15.5, 19.6, 21.4], "r²SCAN": {"moments_and_shares": "within VASP's atomic spheres", "nearest_atoms_of_the_replaced_atom_Å": {"O": [2.06, 2.07, 2.15, 2.16, 2.18, 2.26, 2.27]}, "by_charge": {"+3": {"nearest_atoms_Å": {"O": [1.84, 1.85, 1.92, 1.96, 2.0, 2.14, 2.19]}, "guest_off_its_site_Å": 0.03, "largest_move_of_a_host_atom_Å": 0.26, "the_cell's_moment_μB": 0, "highest_filled_orbital": {"eV": -0.12, "percent_on_the_guest": 0}, "lowest_empty_orbital": {"eV": 1.39, "percent_on_the_guest": 62}}, "+2": {"no_atom_moved_in_this_functional": true, "nearest_atoms_Å": {"O": [1.88, 1.9, 1.99, 2.03, 2.03, 2.15, 2.22]}, "guest_off_its_site_Å": 0.04, "largest_move_of_a_host_atom_Å": 0.2, "the_cell's_moment_μB": 1, "moment_on_the_guest_μB": 0.82, "highest_filled_orbital": {"eV": 0.93, "percent_on_the_guest": 62}, "lowest_empty_orbital": {"eV": 1.71, "percent_on_the_guest": 62}}, "+1": {"no_atom_moved_in_this_functional": true, "nearest_atoms_Å": {"O": [1.96, 2.01, 2.01, 2.09, 2.1, 2.14, 2.14]}, "guest_off_its_site_Å": 0.04, "largest_move_of_a_host_atom_Å": 0.13, "the_cell's_moment_μB": 2, "moment_on_the_guest_μB": 1.62, "highest_filled_orbital": {"eV": 1.3, "percent_on_the_guest": 62}, "lowest_empty_orbital": {"eV": 3.06, "percent_on_the_guest": 76}}, "0": {"no_atom_moved_in_this_functional": true, "nearest_atoms_Å": {"O": [1.97, 2.0, 2.05, 2.09, 2.14, 2.15, 2.73]}, "guest_off_its_site_Å": 0.23, "largest_move_of_a_host_atom_Å": 0.25, "the_cell's_moment_μB": 3, "moment_on_the_guest_μB": 2.5, "highest_filled_orbital": {"eV": 1.76, "percent_on_the_guest": 69}, "lowest_empty_orbital": {"eV": 3.88, "percent_on_the_guest": 71}}, "-1": {"nearest_atoms_Å": {"O": [2.01, 2.03, 2.08, 2.09, 2.2, 2.26], "Zr": [2.88]}, "guest_off_its_site_Å": 0.36, "largest_move_of_a_host_atom_Å": 0.29, "the_cell's_moment_μB": 2, "moment_on_the_guest_μB": 1.77, "highest_filled_orbital": {"eV": 2.98, "percent_on_the_guest": 66}, "lowest_empty_orbital": {"eV": 4.05, "percent_on_the_guest": 67}}, "-2": {"nearest_atoms_Å": {"O": [2.02, 2.02, 2.12, 2.15, 2.25, 2.36], "Zr": [2.62]}, "guest_off_its_site_Å": 0.42, "largest_move_of_a_host_atom_Å": 0.34, "the_cell's_moment_μB": 1, "moment_on_the_guest_μB": 0.95, "highest_filled_orbital": {"eV": 3.23, "percent_on_the_guest": 69}, "lowest_empty_orbital": {"eV": 4.25, "percent_on_the_guest": 65}}, "-3": {"nearest_atoms_Å": {"O": [2.07, 2.08, 2.09, 2.2, 2.25], "Zr": [2.53], "Hf": [2.88]}, "guest_off_its_site_Å": 0.69, "largest_move_of_a_host_atom_Å": 0.98, "the_cell's_moment_μB": 0, "highest_filled_orbital": {"eV": 2.96, "percent_on_the_guest": 69}, "lowest_empty_orbital": {"eV": 4.52, "percent_on_the_guest": 8}}, "-4": {"nearest_atoms_Å": {"O": [2.03, 2.09, 2.15, 2.19, 2.79], "Hf": [2.6], "Zr": [2.68]}, "guest_off_its_site_Å": 0.58, "largest_move_of_a_host_atom_Å": 1.81, "the_cell's_moment_μB": 1, "moment_on_the_guest_μB": 0.87, "highest_filled_orbital": {"eV": 2.55, "percent_on_the_guest": 60}, "lowest_empty_orbital": {"eV": 3.66, "percent_on_the_guest": 55}}, "-5": {"nearest_atoms_Å": {"O": [2.08, 2.15, 2.21, 2.21, 2.82], "Hf": [2.59], "Zr": [2.6]}, "guest_off_its_site_Å": 0.61, "largest_move_of_a_host_atom_Å": 1.84, "the_cell's_moment_μB": 0, "highest_filled_orbital": {"eV": 2.99, "percent_on_the_guest": 65}, "lowest_empty_orbital": {"eV": 4.48, "percent_on_the_guest": 0}}}}, "HSE06": {"moments_and_shares": "Hirshfeld's and Voronoi's, in our DFT code", "nearest_atoms_of_the_replaced_atom_Å": {"O": [2.05, 2.06, 2.14, 2.16, 2.17, 2.26, 2.27]}, "by_charge": {"+3": {"nearest_atoms_Å": {"O": [1.8, 1.82, 1.88, 1.92, 1.98, 2.14, 2.2]}, "guest_off_its_site_Å": 0.04, "largest_move_of_a_host_atom_Å": 0.3, "the_cell's_moment_μB": 0, "highest_filled_orbital": {"eV": -0.12, "percent_on_the_guest": 0}, "lowest_empty_orbital": {"eV": 2.67, "percent_on_the_guest": 52}}, "+2": {"nearest_atoms_Å": {"O": [1.85, 1.88, 1.97, 1.99, 2.01, 2.13, 2.21]}, "guest_off_its_site_Å": 0.04, "largest_move_of_a_host_atom_Å": 0.22, "the_cell's_moment_μB": 1, "moment_on_the_guest_μB": 0.75, "highest_filled_orbital": {"eV": 1.0, "percent_on_the_guest": 49}, "lowest_empty_orbital": {"eV": 3.11, "percent_on_the_guest": 52}}, "+1": {"nearest_atoms_Å": {"O": [1.95, 1.99, 1.99, 2.06, 2.08, 2.12, 2.13]}, "guest_off_its_site_Å": 0.05, "largest_move_of_a_host_atom_Å": 0.15, "the_cell's_moment_μB": 2, "moment_on_the_guest_μB": 1.52, "highest_filled_orbital": {"eV": 1.39, "percent_on_the_guest": 50}, "lowest_empty_orbital": {"eV": 4.42, "percent_on_the_guest": 61}}, "0": {"nearest_atoms_Å": {"O": [1.96, 1.98, 2.04, 2.08, 2.11, 2.14, 2.74]}, "guest_off_its_site_Å": 0.24, "largest_move_of_a_host_atom_Å": 0.26, "the_cell's_moment_μB": 3, "moment_on_the_guest_μB": 2.33, "highest_filled_orbital": {"eV": 1.82, "percent_on_the_guest": 58}, "lowest_empty_orbital": {"eV": 5.23, "percent_on_the_guest": 50}}, "-1": {"nearest_atoms_Å": {"O": [2.0, 2.01, 2.07, 2.08, 2.18, 2.26], "Zr": [2.88]}, "guest_off_its_site_Å": 0.36, "largest_move_of_a_host_atom_Å": 0.31, "the_cell's_moment_μB": 2, "moment_on_the_guest_μB": 1.65, "highest_filled_orbital": {"eV": 3.4, "percent_on_the_guest": 57}, "lowest_empty_orbital": {"eV": 5.45, "percent_on_the_guest": 37}}, "-2": {"nearest_atoms_Å": {"O": [2.01, 2.01, 2.12, 2.14, 2.23, 2.37], "Zr": [2.62]}, "guest_off_its_site_Å": 0.42, "largest_move_of_a_host_atom_Å": 0.34, "the_cell's_moment_μB": 1, "moment_on_the_guest_μB": 0.88, "highest_filled_orbital": {"eV": 3.61, "percent_on_the_guest": 58}, "lowest_empty_orbital": {"eV": 5.63, "percent_on_the_guest": 30}}, "-4": {"nearest_atoms_Å": {"O": [2.0, 2.08, 2.13, 2.19, 2.78], "Hf": [2.62], "Zr": [2.69]}, "guest_off_its_site_Å": 0.56, "largest_move_of_a_host_atom_Å": 1.83, "the_cell's_moment_μB": 1, "moment_on_the_guest_μB": 0.82, "highest_filled_orbital": {"eV": 2.99, "percent_on_the_guest": 52}, "lowest_empty_orbital": {"eV": 5.01, "percent_on_the_guest": 36}}, "-5": {"nearest_atoms_Å": {"O": [2.06, 2.14, 2.2, 2.2, 2.84], "Hf": [2.57], "Zr": [2.58]}, "guest_off_its_site_Å": 0.62, "largest_move_of_a_host_atom_Å": 1.86, "the_cell's_moment_μB": 0, "highest_filled_orbital": {"eV": 3.37, "percent_on_the_guest": 54}, "lowest_empty_orbital": {"eV": 5.66, "percent_on_the_guest": 0}}}}, "DD-RSH-CAM": {"moments_and_shares": "Hirshfeld's and Voronoi's, in our DFT code", "nearest_atoms_of_the_replaced_atom_Å": {"O": [2.05, 2.06, 2.13, 2.15, 2.16, 2.26, 2.28]}, "by_charge": {"+3": {"nearest_atoms_Å": {"O": [1.79, 1.82, 1.86, 1.9, 1.99, 2.15, 2.25]}, "guest_off_its_site_Å": 0.05, "largest_move_of_a_host_atom_Å": 0.33, "the_cell's_moment_μB": 0, "highest_filled_orbital": {"eV": -0.12, "percent_on_the_guest": 0}, "lowest_empty_orbital": {"eV": 3.64, "percent_on_the_guest": 52}}, "+2": {"nearest_atoms_Å": {"O": [1.84, 1.87, 1.96, 1.97, 2.0, 2.12, 2.24]}, "guest_off_its_site_Å": 0.05, "largest_move_of_a_host_atom_Å": 0.23, "the_cell's_moment_μB": 1, "moment_on_the_guest_μB": 0.79, "highest_filled_orbital": {"eV": 0.89, "percent_on_the_guest": 48}, "lowest_empty_orbital": {"eV": 4.09, "percent_on_the_guest": 52}}, "+1": {"nearest_atoms_Å": {"O": [1.94, 1.98, 1.99, 2.04, 2.08, 2.12, 2.14]}, "guest_off_its_site_Å": 0.05, "largest_move_of_a_host_atom_Å": 0.15, "the_cell's_moment_μB": 2, "moment_on_the_guest_μB": 1.57, "highest_filled_orbital": {"eV": 1.26, "percent_on_the_guest": 49}, "lowest_empty_orbital": {"eV": 5.61, "percent_on_the_guest": 60}}, "0": {"nearest_atoms_Å": {"O": [1.96, 1.97, 2.04, 2.09, 2.11, 2.14, 2.76]}, "guest_off_its_site_Å": 0.24, "largest_move_of_a_host_atom_Å": 0.27, "the_cell's_moment_μB": 3, "moment_on_the_guest_μB": 2.39, "highest_filled_orbital": {"eV": 1.65, "percent_on_the_guest": 57}, "lowest_empty_orbital": {"eV": 6.41, "percent_on_the_guest": 45}}, "-1": {"nearest_atoms_Å": {"O": [2.01, 2.01, 2.08, 2.09, 2.18, 2.26], "Zr": [2.92]}, "guest_off_its_site_Å": 0.35, "largest_move_of_a_host_atom_Å": 0.34, "the_cell's_moment_μB": 2, "moment_on_the_guest_μB": 1.68, "highest_filled_orbital": {"eV": 3.77, "percent_on_the_guest": 61}, "lowest_empty_orbital": {"eV": 6.67, "percent_on_the_guest": 24}}, "-2": {"nearest_atoms_Å": {"O": [2.0, 2.02, 2.13, 2.15, 2.23, 2.38], "Zr": [2.62]}, "guest_off_its_site_Å": 0.42, "largest_move_of_a_host_atom_Å": 0.34, "the_cell's_moment_μB": 1, "moment_on_the_guest_μB": 0.92, "highest_filled_orbital": {"eV": 3.85, "percent_on_the_guest": 60}, "lowest_empty_orbital": {"eV": 6.76, "percent_on_the_guest": 15}}, "-4": {"nearest_atoms_Å": {"O": [2.0, 2.09, 2.13, 2.2, 2.78], "Hf": [2.62], "Zr": [2.7]}, "guest_off_its_site_Å": 0.55, "largest_move_of_a_host_atom_Å": 1.85, "the_cell's_moment_μB": 1, "moment_on_the_guest_μB": 0.91, "highest_filled_orbital": {"eV": 3.37, "percent_on_the_guest": 53}, "lowest_empty_orbital": {"eV": 6.18, "percent_on_the_guest": 31}}, "-5": {"nearest_atoms_Å": {"O": [2.06, 2.15, 2.19, 2.21, 2.86], "Hf": [2.57], "Zr": [2.58]}, "guest_off_its_site_Å": 0.62, "largest_move_of_a_host_atom_Å": 1.87, "the_cell's_moment_μB": 0, "highest_filled_orbital": {"eV": 3.64, "percent_on_the_guest": 56}, "lowest_empty_orbital": {"eV": 6.74, "percent_on_the_guest": 0}}}}}, "structure": {"host": {"relaxed_in": "r²SCAN", "relaxed_by": "our DFT code", "cell": {"a": 5.133, "b": 5.204, "c": 5.312, "alpha": 89.89, "beta": 80.57, "gamma": 89.85}, "sites": [["Hf", "2i", 0.2229, 0.4587, 0.2084], ["Zr", "2i", 0.2246, 0.0427, 0.7095], ["O", "2i", 0.0505, 0.7554, 0.9784], ["O", "2i", 0.052, 0.7403, 0.4782], ["O", "2i", 0.4289, 0.167, 0.3435], ["O", "2i", 0.4318, 0.3345, 0.8447]], "starting_structure": "an ordered model of a disordered alloy, made by putting other elements into a structure from the Materials Project or the Crystallography Open Database and relaxing it with the learned potential PET-OMat"}, "defect_in_r²SCAN": {"supercell_vectors_Å": [[-6.006, 5.199, -5.218], [-6.042, -5.209, -5.214], [-3.35, 0.023, 10.493]], "the_16_nearest_atoms_from_the_guest_by_charge_Å": {"+3": [["O", 1.1, 1.34, 0.61], ["O", 1.51, -1.05, -0.23], ["O", -0.58, -1.35, 1.23], ["O", -1.46, 1.0, -0.84], ["O", 0.63, 0.54, -1.82], ["O", -1.06, 1.0, 1.58], ["O", -1.02, -1.53, -1.19], ["Zr", 2.47, -0.46, -2.27], ["Hf", -0.44, 2.18, -2.64], ["Hf", 0.41, 2.18, 2.66], ["Hf", -2.26, 2.61, 0.47], ["Hf", -2.26, -2.66, 0.41], ["Zr", -2.72, -0.54, -2.22], ["Zr", -1.82, -0.45, 3.08], ["O", -3.41, -1.17, -0.34], ["O", 2.14, -1.96, 2.28]], "+2": [["O", 1.1, 1.37, 0.68], ["O", 1.52, -1.12, -0.22], ["O", 0.65, 0.58, -1.79], ["O", -1.51, 1.03, -0.88], ["O", -0.59, -1.44, 1.31], ["O", -1.08, 0.98, 1.58], ["O", -1.06, -1.55, -1.18], ["Zr", 2.46, -0.48, -2.22], ["Hf", -0.47, 2.16, -2.62], ["Hf", 0.4, 2.15, 2.66], ["Hf", -2.26, 2.58, 0.47], ["Hf", -2.24, -2.63, 0.43], ["Zr", -2.72, -0.52, -2.18], ["Zr", -1.81, -0.47, 3.07], ["O", -3.44, -1.17, -0.3], ["O", 1.24, -1.98, -2.89]], "+1": [["O", 1.63, -1.07, -0.2], ["O", 1.18, 1.45, 0.73], ["O", 0.71, 0.65, -1.76], ["O", -1.53, 1.09, -0.91], ["O", -0.59, -1.44, 1.4], ["O", -1.06, 0.99, 1.57], ["O", -1.01, -1.51, -1.13], ["Zr", 2.48, -0.44, -2.17], ["Hf", -0.44, 2.18, -2.59], ["Hf", -2.2, -2.59, 0.47], ["Hf", 0.46, 2.16, 2.64], ["Hf", -2.21, 2.6, 0.47], ["Zr", -2.68, -0.46, -2.16], ["O", -3.39, -1.12, -0.26], ["Zr", -1.77, -0.45, 3.09], ["O", 1.27, -1.94, -2.87]], "0": [["O", 1.68, -1.02, -0.08], ["O", 0.68, 0.76, -1.72], ["O", 1.04, 1.53, 0.88], ["O", -1.1, -1.46, -1.02], ["O", -1.62, 1.18, -0.73], ["O", -0.71, -1.29, 1.57], ["O", -1.34, 1.3, 2.0], ["Zr", 2.44, -0.37, -2.03], ["Hf", -0.52, 2.28, -2.42], ["Hf", -2.29, -2.47, 0.65], ["Zr", -2.78, -0.36, -2.0], ["O", 1.19, -1.85, -2.72], ["Hf", -2.26, 2.67, 0.66], ["Hf", 0.33, 2.24, 2.81], ["O", -3.49, -1.02, -0.11], ["Zr", -1.85, -0.29, 3.25]], "-1": [["O", 1.74, -1.0, 0.17], ["O", 0.65, 0.94, -1.68], ["O", 0.98, 1.55, 0.97], ["O", -1.17, -1.46, -0.93], ["O", -1.72, 1.21, -0.65], ["O", -0.78, -1.29, 1.68], ["Zr", 2.23, -0.36, -1.79], ["O", -1.42, 1.34, 2.14], ["Hf", -0.63, 2.34, -2.31], ["O", 1.09, -1.86, -2.6], ["Zr", -2.84, -0.34, -1.89], ["Hf", -2.34, -2.45, 0.78], ["Hf", -2.32, 2.67, 0.77], ["Hf", 0.27, 2.23, 2.91], ["O", 3.41, 1.22, -0.67], ["O", -3.55, -1.0, 0.0]], "-2": [["O", 0.41, 0.78, -1.82], ["O", 1.68, -1.08, 0.34], ["O", 0.98, 1.57, 1.04], ["O", -1.22, -1.53, -0.88], ["O", -1.8, 1.2, -0.61], ["O", -0.8, -1.35, 1.77], ["Zr", 2.07, -0.37, -1.57], ["O", -1.43, 1.29, 2.18], ["Hf", -0.69, 2.32, -2.26], ["O", 1.1, -1.96, -2.51], ["Zr", -2.83, -0.37, -1.8], ["Hf", -2.36, -2.47, 0.85], ["O", 3.36, 1.2, -0.59], ["Hf", -2.35, 2.63, 0.84], ["Hf", 0.25, 2.2, 2.96], ["O", -3.57, -1.03, 0.09]], "-3": [["O", 1.63, -1.19, 0.5], ["O", 0.05, 0.06, -2.08], ["O", 0.95, 1.29, 1.34], ["O", -1.93, 0.95, -0.45], ["O", -1.23, -1.79, -0.59], ["Zr", 2.0, -0.58, -1.45], ["Hf", -0.65, 1.94, -2.03], ["O", -0.92, -1.77, 2.14], ["O", -1.44, 0.93, 2.39], ["Zr", -2.83, -0.65, -1.58], ["O", 1.15, -2.35, -2.21], ["Hf", -2.36, 2.32, 1.07], ["O", 3.36, 0.94, -0.36], ["Hf", 2.65, 2.36, 1.05], ["O", -1.27, 3.43, -0.56], ["Hf", 0.23, 1.89, 3.21]], "-4": [["O", 1.6, -1.22, 0.25], ["O", 1.02, 1.36, 1.22], ["O", -1.89, 0.95, -0.36], ["O", -1.16, -1.74, -0.65], ["Hf", -0.51, 1.75, -1.86], ["Zr", 2.06, -0.46, -1.66], ["O", -0.82, -1.73, 2.04], ["O", -1.37, 1.01, 2.34], ["Zr", -2.76, -0.61, -1.65], ["O", 0.61, 0.58, -3.19], ["O", 1.14, -2.17, -2.37], ["Hf", -2.33, 2.41, 1.04], ["O", 3.41, 0.99, -0.46], ["O", -1.2, 3.43, -0.64], ["Hf", 0.3, 1.95, 3.15], ["Hf", -2.31, -2.75, 1.01]], "-5": [["O", 1.66, -1.22, 0.34], ["O", 1.08, 1.35, 1.28], ["O", -1.13, -1.8, -0.62], ["O", -1.94, 0.97, -0.39], ["Hf", -0.49, 1.75, -1.85], ["Zr", 2.01, -0.45, -1.58], ["O", -0.79, -1.75, 2.07], ["O", -1.34, 0.99, 2.38], ["Zr", -2.68, -0.61, -1.61], ["O", 0.63, 0.58, -3.19], ["O", 1.18, -2.21, -2.35], ["Hf", -2.27, 2.38, 1.05], ["O", 3.46, 0.98, -0.42], ["O", -1.16, 3.44, -0.61], ["O", -3.48, -1.3, 0.31], ["Hf", 0.36, 1.93, 3.17]]}}}, "notes": {"on all the methods": ["Charges from +3 to −5 were calculated, in a supercell of 72 atoms whose images lie 9.5 Å apart. There, at one mean-value k-point, away from Γ, VASP relaxed 166 defect structures with PBEsol, and then, with r²SCAN, the best at each charge that the defect held. A relaxation stops, often at its first step in the second functional, once it is predicted to gain under 4 meV more in the first or 8 meV in the second (16 after its first step), and that gain is counted. One that runs out of steps may have up to 50 meV left. The size correction (after Kumagai and Oba) uses a static permittivity of 16 to 21 by axis. Of the structures in PBEsol, 60 began from random distortions, at charges of +3, +2, +1, 0, −1, −2, −3, −4 and −5, and 14 of these came to no usable end. Where PBEsol left other forms near the best there, the lowest few were relaxed in r²SCAN too. Last, 17 in PBEsol began from the best structure of a nearby charge, which led to a lower state at a charge of −4. That stage, with its finds carried to nearby charges, lowered the first supercell's own state by 0.90 eV at −4 and 1.38 eV at −5. Since the first supercell's size can decide between close structures, one more of them, at a charge of −1, was relaxed in r²SCAN in a larger one too. No clearly lower state came of that.", "Only the nearest neighbours are listed, so longer bonds may be left out.", "Every value leaves out spin–orbit coupling, which in r²SCAN hardly changes the host's gap. It is strong in the 5d shell of Re, so any level or spin that involves that shell is less sure.", "The host was relaxed with its symmetry kept. On a coarser k-mesh that both codes took, VASP's gap with the supercell's PAW files differs from our DFT code's in HSE06 by −0.027 eV (−0.5%), and in DD-RSH-CAM by −0.047 eV (−0.7%). The conduction-band bottom is set by our DFT code's gap, so depths below it from VASP's cells would change by as much against VASP's own.", "DD-RSH-CAM's share of exact exchange comes from the electronic permittivity in r²SCAN, and wasn't made self-consistent. Fitted to the screening in the random-phase approximation on r²SCAN's bands, its inverse range is 1.49 Å⁻¹.", "The search can still miss a lower structure. In 91 settled defects of a random sample, twelve further random starting structures at each charge that they held lowered the least energy at some Fermi level by over 0.1 eV in 11, in r²SCAN's first supercell. The median of those falls was 0.4 eV (17% of the gap), and the largest 1.9 eV. Counting unstable charges too, 27 of 424 states fell by over 0.1 eV. This record's values include no such further random structures.", "To scale any error here, 0.1 eV is 1.9% of this crystal's gap in HSE06. The tests and other runs of ours that the methods' notes cite mostly used earlier builds of the programs."], "on r²SCAN": ["Aligned by the mean electrostatic potential, HSE06's valence-band top lies 0.70 eV below r²SCAN's, and its conduction-band bottom 0.39 eV above r²SCAN's, whose gap is 4.29 eV with the supercell's settings. Unless it is said below, a deep level stays put while those edges move, so its depth changes by that edge's shift.", "With r²SCAN, VASP also relaxed the states that are stable or nearly so in a larger supercell, of 144 atoms whose images lie 12.4 Å apart, and corrected them likewise. That changed their energies by +0.09 eV at +3, +0.02 eV at +2, 0.00 eV at +1, +0.02 eV at 0, +0.03 eV at −1, +0.06 eV at −2, +0.14 eV at −3, +0.03 eV at −4 and +0.03 eV at −5. The results include those changes, while the structures and the relaxation that follows a capture are the first cell's. Any other charge takes the change of the nearest one that was repeated. Counting from the valence-band top, the first cell alone gave (+3/+2) at 1.44 eV; (+2/+1) at 1.92 eV; (+1/0) at 2.98 eV; (0/−1) at 4.52 eV; (−1/−3) at 4.61 eV; (−3/−5) at 4.85 eV. A still larger cell might move (−3/−4) by up to as much again, either way.", "At a charge of +3, it has 7 O at 1.84 to 2.19 Å, where Zr had 7 O at 2.05 to 2.27 Å. At a charge of +2, with one unpaired electron and 84% of the atoms' spin on one Re, it has 7 O at 1.88 to 2.22 Å, where Zr had 7 O at 2.05 to 2.27 Å. At a charge of +1, with two unpaired electrons and 84% of the atoms' spin on one Re, it has 7 O at 1.96 to 2.14 Å, where Zr had 7 O at 2.05 to 2.27 Å. At a charge of 0, with three unpaired electrons and 86% of the atoms' spin on one Re, it has 6 O at 1.97 to 2.15 Å, where Zr had 7 O at 2.05 to 2.27 Å (of which 1 O is now 2.73 Å away). At a charge of −1, with two unpaired electrons and 86% of the atoms' spin on one Re, it has 6 O at 2.01 to 2.26 Å, where Zr had 7 O at 2.05 to 2.27 Å (of which 1 O is now 2.89 Å away), and lies 0.4 Å off the site.", "At a charge of 0 the defect can capture a hole from the valence-band top, which frees 2.99 eV. The atoms then move, by 3.9 amu^½ Å in mass-weighted distance, and give 1.32 eV to phonons, so the emission peaks at 1.68 eV. Of that relaxation, 0.32 eV is the correction for the cell's size, mostly for the ions' polarisation beyond it. The motion and its forces are only those within the cell. By the forces that set off that motion, the phonons' mean energy is 51 meV, and so the Huang–Rhys factor is 26. That makes the band 0.61 eV wide at half its height in the cold, and 0.70 eV at 300 K. The two states' parabolas cross 0.54 eV up, which is the classical barrier to capture without light. Any error in HSE06's gap passes into these energies. Stiff modes rule the phonons' mean energy, so the Huang–Rhys factor is a lower bound. This isn't the light of a transition within Re's own d or f shells, which wasn't calculated. The hole is taken from its band's edge, though by this method it first traps itself in this crystal, by 0.35 eV, which would lower the zero-phonon line by as much. In our tests of an earlier version of this method in GaN, emission peaks were 0.15 to 0.9 eV too low, or 4 to 26% of its gap.", "Where Re has a partly filled d or f shell, its levels are less sure, since r²SCAN misplaces such a shell. At a charge of −5 the correction for the cell's size is 2.5 eV. It takes the charge as a point, and hasn't been tested here at so high a charge, so what rests on that state is less sure than usual.", "O₂ is taken as no richer than at 1000 K and 1 bar, and all else is at 0 K. With the Fermi level less than 1.75 eV above the valence-band top, or less than 0.41 eV below the conduction-band bottom, its energy is below zero, so it would form until it had pushed the Fermi level back.", "The size correction reaches 2.5 eV in the first supercell, so the energy at a charge of −4 and −5 is less sure. The charges −1, −2, −3 and −4 are stable by 0.06 eV at most, which is within this method's error, so they may not all be stable. Its structure at a charge of −2, −3, −4 and −5 isn't described here, and may differ by bonds that are broken or made. HSE06 often makes so wide a gap too narrow, by a few tenths of an eV or, in the widest, by over 2 eV, so levels may lie further from one edge or both than is given, and one just inside the true gap may be missed. The edges' error also passes into the formation energies of charged states, and of those with a shallow or localised carrier.", "The chemical potentials rest on energies at 0 K in r²SCAN, by our DFT code, of the elements, the host and any competing phases, each relaxed within its symmetry and searched for lower magnetic states in small cells. Those phases were picked from lists of known and predicted crystals by earlier calculations and learned potentials' estimates, so one may have been missed. Unmeasured cells that seem to be only the host with a little of the guest weren't counted.", "The formation energy depends only on the difference between the two chemical potentials, and other pairs may give the same."], "on HSE06": ["Our DFT code then relaxed the perfect cell and ten of the defect's structures in HSE06, on the same lattice. The perfect cell's atoms moved by up to 0.02 Å, which gained 0.10 eV, and the defect's structures were given the same moves beforehand. The valence-band top and the gap of 5.45 eV are HSE06's by our DFT code for the crystal's own cell, whose atoms were relaxed likewise, but on a k-mesh and with its symmetry kept. That widened the gap by 0.07 eV.", "At each structure's end our DFT code searched for a lower electronic state, with the net spin free. The atoms were held in that search, so it can miss a state that is lower only once they have moved. For the states that count it found none more than 0.03 eV lower.", "With r²SCAN, VASP also relaxed the states that are stable or nearly so in a larger supercell, of 144 atoms whose images lie 12.4 Å apart, and corrected them likewise. That changed their energies by +0.09 eV at +3, +0.02 eV at +2, 0.00 eV at +1, +0.02 eV at 0, +0.03 eV at −1, +0.06 eV at −2, +0.14 eV at −3, +0.03 eV at −4 and +0.03 eV at −5. HSE06 wasn't run in that cell, and its energies at those charges are given the same changes. A still larger cell might move a level by up to as much again, either way. Any other charge takes the change of the nearest one that was repeated.", "As the Fermi level rises through the gap, the defect's charge goes from +3 to +2, then +1, then 0, then −1, then −2, then −4, then −5. (+3/+2) lies 1.32 eV above the valence-band top and 4.13 eV below the conduction-band bottom. (+2/+1) lies 1.92 eV above the valence-band top and 3.53 eV below the conduction-band bottom. (+1/0) lies 2.97 eV above the valence-band top and 2.47 eV below the conduction-band bottom. (0/−1) lies 4.75 eV above the valence-band top and 0.70 eV below the conduction-band bottom. (−1/−2) lies 4.87 eV above the valence-band top and 0.58 eV below the conduction-band bottom. (−2/−4) lies 4.91 eV above the valence-band top and 0.54 eV below the conduction-band bottom. It takes more than one electron at once, but there the charge −3 lies 0.03 eV higher, so near that a negative U isn't shown. (−4/−5) lies 5.05 eV above the valence-band top and 0.40 eV below the conduction-band bottom.", "Counting from the valence-band top, the study from r²SCAN's energies, in HSE06's gap of 5.38 eV on r²SCAN's structure, has (+3/+2) at 1.36 eV; (+2/+1) at 1.90 eV; (+1/0) at 2.99 eV; (0/−1) at 4.53 eV; (−1/−2) at 4.65 eV; (−2/−3) at 4.68 eV; (−3/−4) at 4.77 eV; (−4/−5) at 4.83 eV.", "At a charge of +3, it has 7 O at 1.80 to 2.20 Å, where Zr had 7 O at 2.04 to 2.27 Å. At a charge of +2, with one unpaired electron and 76% of the atoms' spin on one Re, it has 7 O at 1.85 to 2.21 Å, where Zr had 7 O at 2.04 to 2.27 Å. At a charge of +1, with two unpaired electrons and 76% of the atoms' spin on one Re, it has 7 O at 1.95 to 2.13 Å, where Zr had 7 O at 2.04 to 2.27 Å. At a charge of 0, with three unpaired electrons and 78% of the atoms' spin on one Re, it has 6 O at 1.96 to 2.14 Å, where Zr had 7 O at 2.04 to 2.27 Å (of which 1 O is now 2.74 Å away). At a charge of −1, with two unpaired electrons and 80% of the atoms' spin on one Re, it has 6 O at 2.00 to 2.26 Å, where Zr had 7 O at 2.04 to 2.27 Å (of which 1 O is now 2.92 Å away), and lies 0.4 Å off the site.", "At a charge of −3 it can rearrange, but the best such structure that was found misses being stable by 0.03 eV where it comes nearest: it has 5 O at 2.06 to 2.25 Å, where Zr had 7 O at 2.04 to 2.27 Å (of which 2 O are now 2.94 Å away), and lies 0.7 Å off the site, and one O atom has moved 1.0 Å off its site.", "The defect's own relaxation in HSE06 gained 0.05 eV at +3, 0.03 eV at +2, 0.01 eV at +1, 0.01 eV at 0, 0.01 eV at −1, 0.01 eV at −2, 0.02 eV at −3, 0.03 eV at −4 and 0.02 eV at −5.", "At a charge of 0 the defect can capture a hole from the valence-band top, which frees 2.97 eV. The atoms then move, by 4.0 amu^½ Å in mass-weighted distance, and give 1.41 eV to phonons, so the emission peaks at 1.57 eV. Of that relaxation, 0.34 eV is the correction for the cell's size, mostly for the ions' polarisation beyond it. The motion and its forces are only those within the cell. By the forces that set off that motion, the phonons' mean energy is 57 meV, and so the Huang–Rhys factor is 25. That makes the band 0.67 eV wide at half its height in the cold, and 0.74 eV at 300 K. The two states' parabolas cross 0.44 eV up, which is the classical barrier to capture without light. Any error in HSE06's gap passes into these energies. Stiff modes rule the phonons' mean energy, so the Huang–Rhys factor is a lower bound. This isn't the light of a transition within Re's own d or f shells, which wasn't calculated. This hybrid's light, as it's calculated here, wasn't checked against measurement.", "Where Re has a partly filled d or f shell, its levels are less sure, since its starting structures and spins come from semilocal functionals, and a hybrid too can misplace such a shell. At a charge of −5 the correction for the cell's size is 2.2 eV. It takes the charge as a point, and hasn't been tested here at so high a charge, so what rests on that state is less sure than usual.", "The charge −1 is stable by only 0.06 eV, which is within this method's error, so it may not be stable at all. HSE06 often makes so wide a gap too narrow, by a few tenths of an eV or, in the widest, by over 2 eV, so levels may lie further from one edge or both than is given, and one just inside the true gap may be missed."], "on DD-RSH-CAM": ["Our DFT code then relaxed the perfect cell and ten of the defect's structures in DD-RSH-CAM, on the same lattice. The perfect cell's atoms moved by up to 0.06 Å, which gained 0.20 eV, and the defect's structures were given the same moves beforehand. The valence-band top and the gap of 6.53 eV are DD-RSH-CAM's by our DFT code for the crystal's own cell, whose atoms were relaxed likewise, but on a k-mesh and with its symmetry kept. That widened the gap by 0.14 eV. DD-RSH-CAM's share of exact exchange falls from 100% at short range to 21% at long range, which is the inverse of the crystal's electronic permittivity, and is half way between at 0.3 Å. Where a band edge is made of d levels whose shell isn't full, DD-RSH-CAM's gap can be far too wide: by 1 to 3 eV in the monoxides from MnO to NiO (Liu et al., 2020, J. Phys.: Condens. Matter 32, 015502). In our tests it is 0.7 eV too wide in TiO₂, whose shell is empty, and in LiCoO₂, whose cobalt has no moment, it is 6.5 eV where HSE06 gives 4.2.", "At each structure's end our DFT code searched for a lower electronic state, with the net spin free. The atoms were held in that search, so it can miss a state that is lower only once they have moved. For the states that count it found none more than 0.03 eV lower.", "With r²SCAN, VASP also relaxed the states that are stable or nearly so in a larger supercell, of 144 atoms whose images lie 12.4 Å apart, and corrected them likewise. That changed their energies by +0.09 eV at +3, +0.02 eV at +2, 0.00 eV at +1, +0.02 eV at 0, +0.03 eV at −1, +0.06 eV at −2, +0.14 eV at −3, +0.03 eV at −4 and +0.03 eV at −5. DD-RSH-CAM wasn't run in that cell, and its energies at those charges are given the same changes. A still larger cell might move a level by up to as much again, either way. Any other charge takes the change of the nearest one that was repeated.", "As the Fermi level rises through the gap, the defect's charge goes from +3 to +2, then +1, then 0, then −1, then −2, then −4, then −5. (+3/+2) lies 1.76 eV above the valence-band top and 4.77 eV below the conduction-band bottom. (+2/+1) lies 2.32 eV above the valence-band top and 4.20 eV below the conduction-band bottom. (+1/0) lies 3.36 eV above the valence-band top and 3.17 eV below the conduction-band bottom. (0/−1) lies 5.52 eV above the valence-band top and 1.01 eV below the conduction-band bottom. (−1/−2) lies 5.67 eV above the valence-band top and 0.85 eV below the conduction-band bottom. (−2/−4) lies 5.75 eV above the valence-band top and 0.77 eV below the conduction-band bottom. It takes more than one electron at once, but there the charge −3 lies 0.06 eV higher, so near that a negative U isn't shown. (−4/−5) lies 5.81 eV above the valence-band top and 0.72 eV below the conduction-band bottom.", "Counting from the valence-band top, the study from r²SCAN's energies, in HSE06's gap of 5.4 eV, has (+3/+2) at 1.36 eV; (+2/+1) at 1.90 eV; (+1/0) at 2.99 eV; (0/−1) at 4.53 eV; (−1/−2) at 4.65 eV; (−2/−3) at 4.68 eV; (−3/−4) at 4.77 eV; (−4/−5) at 4.83 eV. That puts (+3/+2) 4.01 eV, (+2/+1) 3.48 eV, (+1/0) 2.38 eV, (0/−1) 0.85 eV, (−1/−2) 0.73 eV, (−2/−3) 0.70 eV, (−3/−4) 0.61 eV and (−4/−5) 0.55 eV below HSE06's conduction-band bottom.", "At a charge of +3, it has 7 O at 1.79 to 2.25 Å, where Zr had 7 O at 2.04 to 2.28 Å. At a charge of +2, with one unpaired electron and 79% of the atoms' spin on one Re, it has 7 O at 1.84 to 2.24 Å, where Zr had 7 O at 2.04 to 2.28 Å. At a charge of +1, with two unpaired electrons and 79% of the atoms' spin on one Re, it has 7 O at 1.94 to 2.14 Å, where Zr had 7 O at 2.04 to 2.28 Å. At a charge of 0, with three unpaired electrons and 80% of the atoms' spin on one Re, it has 6 O at 1.96 to 2.14 Å, where Zr had 7 O at 2.04 to 2.28 Å (of which 1 O is now 2.76 Å away). At a charge of −1, with two unpaired electrons and 82% of the atoms' spin on one Re, it has 6 O at 2.01 to 2.26 Å, where Zr had 7 O at 2.04 to 2.28 Å (of which 1 O is now 2.93 Å away), and lies 0.3 Å off the site.", "At a charge of −3 it can rearrange, but the best such structure that was found misses being stable by 0.06 eV where it comes nearest: it has 5 O at 2.05 to 2.27 Å, where Zr had 7 O at 2.04 to 2.28 Å (of which 2 O are now 2.96 Å away), and lies 0.7 Å off the site, and one O atom has moved 1.0 Å off its site.", "The defect's own relaxation in DD-RSH-CAM gained 0.12 eV at +3, 0.06 eV at +2, 0.01 eV at +1, 0.01 eV at 0, 0.03 eV at −1, 0.04 eV at −2, 0.05 eV at −3, 0.08 eV at −4 and 0.08 eV at −5.", "At a charge of 0 the defect can capture a hole from the valence-band top, which frees 3.36 eV. The atoms then move, by 4.1 amu^½ Å in mass-weighted distance, and give 1.46 eV to phonons, so the emission peaks at 1.90 eV. Of that relaxation, 0.35 eV is the correction for the cell's size, mostly for the ions' polarisation beyond it. The motion and its forces are only those within the cell. By the forces that set off that motion, the phonons' mean energy is 61 meV, and so the Huang–Rhys factor is 24. That makes the band 0.70 eV wide at half its height in the cold, and 0.77 eV at 300 K. The two states' parabolas cross 0.62 eV up, which is the classical barrier to capture without light. Any error in DD-RSH-CAM's gap passes into these energies. Stiff modes rule the phonons' mean energy, so the Huang–Rhys factor is a lower bound. This isn't the light of a transition within Re's own d or f shells, which wasn't calculated. This hybrid's light, as it's calculated here, wasn't checked against measurement.", "Where Re has a partly filled d or f shell, its levels are less sure, since its starting structures and spins come from semilocal functionals, and a hybrid too can misplace such a shell. At a charge of −5 the correction for the cell's size is 2.2 eV. It takes the charge as a point, and hasn't been tested here at so high a charge, so what rests on that state is less sure than usual.", "The charge −1 is stable by only 0.08 eV, which is within this method's error, so it may not be stable at all."]}, "run_times": ["HSE06 single point, with a search for lower states, in our DFT code, 2 runs (72 atoms): 518 to 1,716 s each on 8 vCPUs (AMD EPYC, Intel Xeon).", "HSE06 relaxation, with a search for lower states, in our DFT code, 11 runs (72 atoms): 307 to 2,012 s each on 8 vCPUs (AMD EPYC, Intel Xeon).", "HSE06 band edges of the host in our DFT code (12 atoms): 26 s on 16 vCPUs (AMD EPYC).", "HSE06 relaxation of the host's own cell in our DFT code (12 atoms): 180 s on 8 vCPUs (Intel Xeon).", "HSE06 band edges of the host in our DFT code (12 atoms): 40 s on 8 vCPUs (AMD EPYC).", "DD-RSH-CAM single point, with a search for lower states, in our DFT code, 2 runs (72 atoms): 738 to 5,349 s each on 8 vCPUs (AMD EPYC, Intel Xeon).", "DD-RSH-CAM relaxation, with a search for lower states, in our DFT code, 11 runs (72 atoms): 609 to 7,916 s each on 8 vCPUs (AMD EPYC, Intel Xeon).", "DD-RSH-CAM band edges of the host in our DFT code (12 atoms): 32 s on 16 vCPUs (AMD EPYC).", "DD-RSH-CAM relaxation of the host's own cell in our DFT code (12 atoms): 278 s on 8 vCPUs (Intel Xeon).", "DD-RSH-CAM band edges of the host in our DFT code (12 atoms): 132 s on 8 vCPUs (AMD EPYC).", "HSE06 single point of a reference in our DFT code, 2 runs (2 atoms): 41 to 48 s each on 8 vCPUs (AMD EPYC).", "r²SCAN single point, with a search for lower states, in our DFT code, 10 runs (72 atoms): 38 to 295 s each on 8 vCPUs (AMD EPYC, Intel Xeon).", "r²SCAN single point of a reference in our DFT code, 2 runs (2 atoms): 6 to 8 s each on 8 vCPUs (AMD EPYC).", "G₀W₀ of the host in our DFT code (12 atoms): 14 s on 16 vCPUs (AMD EPYC).", "G₀W₀ of a doped supercell in our DFT code, 3 runs (72 atoms): 52 to 69 s each on 16 vCPUs (AMD EPYC)."]}